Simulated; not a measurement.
{"material": "amorphous La₃₈Ti₃₃Hf₂₉ oxide", "nominal_atomic_percent": {"Hf": 10.32, "La": 13.52, "O": 64.41, "Ti": 11.74}, "how_its_cells_were_made": "The learned potential PET-MAD-S 1.6 cooled 6 melts of about 102 atoms (starting temperature 4100 to 4500 K) at 90 to 99 K/ps, with its pressure corrected to DFT's, to 45% of their starting temperature, and then to 300 K in a few ps. VASP, in r²SCAN+rVV10 without spin, then relaxed each glass's atoms and volume at 0 K. Springs kept the hot anions from pairing. So fast a quench leaves more disorder than a real glass has, and the composition may really crystallise or unmix.", "cell": "Number 2 of 6. One cell's values scatter about the glass's.", "atoms_in_the_cell": {"Hf": 11, "La": 14, "O": 67, "Ti": 12}, "structure": {"method": "A learned potential's quench, last relaxed in r²SCAN+rVV10 by our DFT code.", "cubic_cell_side_angstrom": 11.299, "positions_angstrom": {"Hf": [[10.47, 5.01, 8.49], [1.95, 11.06, 8.29], [5.55, 9.21, 0.74], [0.12, 9.5, 0.17], [0.74, 3.06, 6.27], [9.6, 4.14, 0.37], [1.43, 3.08, 10.13], [8.38, 4.61, 3.03], [7.38, 11.04, 6.86], [6.62, 4.81, 8.44], [11.23, 6.35, 5.48]], "La": [[8.6, 10.41, 2.07], [6.83, 2.16, 11.16], [0.11, 1.38, 2.13], [10.91, 11.06, 5.56], [3.11, 0.25, 0.08], [4.54, 2.27, 7.25], [8.08, 7.35, 10.4], [2.05, 8.83, 2.95], [0.98, 4.82, 2.62], [8.59, 2.91, 6.19], [10.07, 0.9, 9.28], [5.84, 7.95, 3.69], [6.08, 1.04, 3.61], [5.33, 5.55, 0.92]], "O": [[5.17, 3.16, 1.14], [10.73, 2.17, 5.19], [5.94, 4.33, 6.45], [9.14, 0.79, 7.17], [1.12, 4.77, 4.94], [4.34, 5.97, 4.62], [8.12, 9.09, 7.26], [9.45, 6.05, 1.62], [10.16, 11.05, 0.13], [2.6, 2.45, 0.45], [6.2, 9.79, 5.38], [10.32, 8.36, 5.3], [6.62, 1.41, 6.11], [9.13, 2.56, 10.56], [0.28, 3.66, 0.38], [1.0, 1.08, 7.16], [7.59, 1.16, 1.89], [6.69, 6.91, 8.37], [2.63, 2.55, 5.75], [10.04, 3.53, 2.43], [1.01, 5.13, 9.5], [7.4, 3.4, 4.27], [4.14, 8.16, 1.74], [7.11, 0.41, 8.96], [10.44, 8.4, 9.95], [7.21, 7.33, 5.65], [4.61, 7.91, 6.6], [10.55, 4.6, 6.49], [3.78, 9.04, 4.4], [5.6, 10.0, 7.69], [5.91, 3.05, 8.93], [5.46, 0.06, 11.26], [9.63, 5.53, 10.23], [4.21, 0.46, 5.33], [4.68, 3.16, 3.95], [1.88, 2.64, 3.11], [1.4, 10.57, 1.38], [0.12, 9.94, 7.78], [3.27, 5.47, 7.28], [8.49, 4.39, 8.07], [10.29, 8.65, 1.6], [6.72, 7.6, 1.0], [3.83, 0.43, 8.95], [6.68, 5.35, 10.36], [10.33, 11.2, 3.24], [2.0, 7.45, 8.88], [3.85, 1.06, 2.61], [6.19, 10.05, 2.42], [1.62, 0.05, 4.16], [3.69, 6.35, 10.41], [3.09, 3.68, 9.19], [9.56, 5.85, 4.23], [1.16, 1.08, 9.93], [0.38, 7.04, 3.35], [8.35, 8.3, 3.44], [1.56, 9.69, 9.92], [6.73, 9.32, 10.27], [4.08, 9.3, 10.52], [8.56, 10.55, 5.12], [11.26, 3.09, 8.45], [3.2, 4.78, 1.93], [2.81, 9.97, 6.94], [7.74, 4.1, 1.19], [1.57, 7.94, 0.59], [6.5, 5.58, 3.22], [1.73, 7.38, 5.62], [10.91, 6.86, 7.6]], "Ti": [[2.75, 5.53, 9.03], [6.43, 8.15, 7.11], [3.59, 2.99, 1.98], [5.72, 10.68, 9.46], [5.63, 4.52, 4.59], [0.3, 8.32, 8.56], [8.57, 8.71, 5.34], [4.3, 9.95, 5.89], [2.82, 1.33, 4.27], [3.36, 6.72, 5.97], [9.87, 7.31, 2.83], [2.76, 8.03, 10.53]]}}, "density": {"method": "The volume that VASP's r²SCAN+rVV10 gave after the learned potential's quench.", "known_error": "It was 4% from the measured density (root mean square) in 45 oxide glasses and dense films.", "g_per_cm3": 6.39}, "thermal_conductivity": {"method": "Calculated by the harmonic theory of Allen and Feldman, in r²SCAN+rVV10 without spin, by our plane-wave PAW DFT code. That relaxed the cell's atoms again at its volume, to 0.003 eV/Å, and found its force constants by perturbation theory, at 500 eV and Γ. They were interpolated to 4×4×4 wavevectors, with the long-ranged forces of the Born charges. A mode's diffusivity sums its couplings to the others by the heat flux, and we gave that sum's delta function a Gaussian's standard deviation of 0.99 meV, which is four spacings of the lower half of the modes. The modes have Bose–Einstein statistics, and the structure is frozen at every temperature. Anharmonicity, the long free paths of sound waves, any electrons' heat and a film's interfaces are left out.", "known_error": "It usually reads low, and it failed its check on films. For about 55 bulk oxide glasses at room temperature, it gave a median 0.8 of the measured value, and 0.65 to 1.1 for eight in ten. About a quarter of those were measured as diffusivities, which we multiplied by our own heat capacities. For 19 oxide and nitride films the median was 0.8 too, but that range was 0.5 to 1.6, and it predicted the changes between one laboratory's films no better than assuming none. In–Zn and In–Ga–Zn oxides read 0.45 to 0.75, and no oxide of Hf or Zr could be checked. Other temperatures are nearly unchecked, and the cold values can be much lower still, as Si₃N₄'s was at 100 K.", "cautions": ["Some of these results are doubtful; see the notes after them."], "at_300_k_w_per_m_k": 0.773, "along_x_y_and_z_at_300_k_w_per_m_k": [0.768, 0.788, 0.764], "by_temperature_w_per_m_k": {"100 K": 0.412, "150 K": 0.549, "200 K": 0.649, "250 K": 0.722, "300 K": 0.773, "400 K": 0.838, "500 K": 0.874, "600 K": 0.896}, "notes_on_the_results": {"cautions": ["In this cell, some interpolated modes away from Γ are imaginary, and are left out."]}}, "dielectric_response": {"method": "Perturbation theory in r²SCAN+rVV10 by our DFT code, on a shifted 2×2×2 mesh, with the ions' part from the harmonic modes at Γ. One soft mode can dominate that part in a cell.", "known_error": "These weren't themselves checked against measurements. In 356 oxide cells both constants were a median 2% above those of a method in VASP, whose static constant erred by about 25% against measured oxides. That one was 1.6 to 1.8 times too high for five of nine films with much La or Zr, and only 0.4 to 0.6 of the four highest measured constants, those of Nb₂O₅, SrTa₂O₆, LaLuO₃ and a bismuth borate.", "electronic_dielectric_constant": 4.42, "static_dielectric_constant": 23.8, "mean_born_charges_e": {"Hf": 4.85, "La": 4.31, "O": -2.52, "Ti": 4.57}}, "run_times": ["r²SCAN+rVV10 relaxation, perturbation theory with a field and Allen–Feldman sums in our DFT code (104 atoms): 928 s on 16 vCPUs (AMD EPYC)."]}